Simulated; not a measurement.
{"formula": "PrBr2", "space_group": "R3m", "property": "relaxed structure and formation energy", "method": {"name": "r²SCAN+rVV10", "program": "our DFT code", "known_error": "On layered crystals in our tests, it missed measured formation enthalpies by 0.08 eV per atom and volumes by 1.9% on average. Its competing phases and elements may have used any of our builds. Put on one zero, their energies agreed within 0.13 meV per atom in nine of ten, but about one magnetic run in fifty ended in another state."}, "notes": ["A learned potential took the relaxation's first steps, and DFT finished it. No distortion of lower symmetry was looked for, except any that an order of spins or orbitals brings, so the crystal may be unstable against one.", "The hull is built from a list of measured and predicted phases of these elements, in the same method. Most of those were relaxed by a learned potential and then loosely by DFT, which in a few left the potential's cell as it was.", "A label such as Br1 counts that element's sites, in the structure's order.", "The formation energy is relative to double hcp Pr and solid Br₂.", "Pr is calculated as trivalent, with its 4f electrons held in the core, so their moment and levels are left out. Its PAW file is pslibrary's, regenerated with an added f projector that was set by agreement with VASP.", "Holding 4f in the core leaves false steps in formation energy from one lanthanide to the next. The energy above the hull mostly cancels these steps. A frozen 4f shell overstates the lanthanides' contraction. In our r²SCAN tests against measured cells, insulators' volumes were typically 2% too large with Pr or Nd and 1 to 2% too small with Dy to Tm, against 0.5% too large with Y, La or Lu.", "r²SCAN+rVV10 can choose the wrong magnetic order, or give one to a crystal that really has none."], "caution": "Some of these results are doubtful; see the notes after them.", "structure": {"cell": {"a": 4.011, "c": 20.893}, "sites": [["Pr", "3a", 0, 0, 0], ["Br", "3a", 0, 0, 0.2411], ["Br", "3a", 0, 0, 0.4256]], "relaxed_in": "r²SCAN+rVV10", "before_relaxation": {"source": "a calculated one from the Open Quantum Materials Database", "space_group": "R3m", "cell": {"a": 4.037, "c": 22.892}, "sites": [["Pr", "3a", 0, 0, 0], ["Br", "3a", 0, 0, 0.2499], ["Br", "3a", 0, 0, 0.4169]]}}, "values": {"formation_energy_eV_per_atom": -1.976, "energy_above_hull_meV_per_atom": 2, "band_gap_eV": 0.41, "gap_is_direct": false, "least_direct_gap_eV": 1.33, "density_g_per_cm3": 5.15, "volume_Å3_per_atom": 32.34, "magnetic_order_without_4f_moments": "ferromagnetic", "kind_of_order_is_decided_in_this_method": false, "net_moment_without_4f_moments_μB_per_formula_unit": 1.0, "dimensions_of_bonding": 2, "is_polar": true, "nearest_neighbours_Å": {"Pr–Br": 3.01}, "neighbours": {"Pr": "6 Br at 3.01 Å [PrBr₆ trigonal prism]", "Br1": "3 Pr at 3.01 Å", "Br2": "3 Pr at 3.01 Å"}, "lowest_mixture_of_other_formulas": [{"formula": "Pr2Br5", "space_group": "P2_1/m", "share_of_atoms": 0.583, "formation_energy_eV_per_atom": -2.112, "structure_is_from": "the Materials Project"}, {"formula": "Pr2Br3", "space_group": "C2/m", "share_of_atoms": 0.417, "formation_energy_eV_per_atom": -1.79, "structure_is_by_analogy": true}], "energy_above_that_mixture_meV_per_atom": 2}, "notes_on_the_results": {"notes": ["Its only moments lie outside the 4f shells of Pr. The real crystal's order would be set by the 4f moments, which are left out.", "Through its 6 Br, Pr shares edges with 6 Pr.", "The strongest bonds, judged by their lengths, form layers, and the shortest contact between those is Br–Br at 3.88 Å.", "Another structure of this formula, one built by analogy with a form of LaBr₂, in space group P6_3/mmc, is level with the crystal, and has nearly the same volume.", "The magnetic order is undecided, since the lowest states are too close to rank with confidence.", "The gap depends on the order: in r²SCAN+rVV10 and on the same k-points, another state, with opposed spins and no net moment, has a gap that is 0.23 eV wider.", "The band gap runs from the top of the valence bands at the zone-boundary point k = (0, 0, 1.5) in the majority spin to the bottom of the conduction bands at the zone-boundary point k = (0, 0.5, 1) in the other. The least direct gap within one spin lies at the zone-boundary point k = (0, 0, 1.5). Here k is in the reciprocal axes of the conventional cell.", "In r²SCAN+rVV10, a gap as narrow as this crystal's is often half the real one, or less."]}, "run_times": {"relaxation_and_ground_state": ["The learned potential PET-OMat, first guess at the structure, which DFT may not use (3 atoms): 11 s on 4 vCPUs (AMD EPYC).", "Our DFT code, r²SCAN+rVV10 single point, 12 runs: from 3 s (3 atoms, 196 k-points, light settings) to 10 s (6 atoms, 128 k-points, spin-polarised, light settings) on 4 vCPUs, summing to 71 s.", "Our DFT code, r²SCAN+rVV10 single point, 2 runs (12 atoms, 64 k-points, spin-polarised, light settings): 5 to 7 s each on 16 vCPUs (Intel Xeon).", "Our DFT code, r²SCAN+rVV10 relaxation, 3 runs (3 atoms, spin-polarised): from 6 s (196 k-points, 2 steps) to 15 s (196 k-points, 7 steps) on 4 vCPUs (AMD EPYC), summing to 28 s.", "Our DFT code, r²SCAN+rVV10 relaxation (6 atoms, 200 k-points, spin-polarised, 3 steps): 7 s on 16 vCPUs (AMD EPYC).", "Our DFT code, r²SCAN+rVV10 single point with band energies, 2 runs (3 atoms, 400 k-points, spin-polarised): 6 s (bands at 34 k-points) and 17 s (bands at 151 k-points) on 4 vCPUs (AMD EPYC).", "Together these used 14 vCPU-minutes."]}}